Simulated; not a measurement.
{"formula": "BaLaCoO4", "space_group": "Cm", "property": "magnetic moments under pressure", "method": {"name": "r²SCAN+U (U = 2.3 eV on Co), from cells of slightly less and more volume with the shape and atoms relaxed, at 0 K", "program": "dft", "known_error": "In our tests of r²SCAN on three strongly magnetic metals, the net moment's fall with pressure was within 12% of the measured one in two of them, but three times too small in YFe₂, and in 29 crystals whose d ln m/d ln V was 1 or more, another meta-GGA found no magnetic order in half, and typically differed by a factor of two in the rest."}, "notes": ["The remaining notes are on the crystal's structure and ground state.", "r²SCAN+U can choose the wrong magnetic order, or give one to a crystal that really has none.", "With a U, an order of the d orbitals can distort a crystal far more than it really does."], "caution": "The crystal's structure or ground state is in some doubt; see the notes after the results.", "structure": {"cell": {"a": 5.547, "b": 5.532, "c": 6.973, "beta": 113.15}, "sites": [["Ba", "2a", 0, 0, 0], ["La", "2a", 0.2861, 0, 0.5625], ["Co", "2a", 0.6467, 0, 0.2872], ["O", "2a", 0.4727, 0, 0.9388], ["O", "2a", 0.7985, 0, 0.601], ["O", "4b", 0.4059, 0.2498, 0.3081]], "relaxed_in": "r²SCAN+U (U = 2.3 eV on Co)", "starting_structure": "a calculated one from the Alexandria database"}, "values": {"log_moment_slope_with_log_volume": 0.74, "hydrostatic_bulk_modulus_GPa": 130}, "ground_state": {"method": "r²SCAN+U", "program": "dft", "energy_above_hull_meV_per_atom": 54, "magnetic_order": "ferromagnetic", "kind_of_order_is_decided_in_this_method": false}, "notes_on_the_results": {"notes": ["With 2% less and more volume (steps of 0.02 in ln V), and the shape and atoms relaxed, in the same magnetic order, the pressure changes by +2.75 and −2.46 GPa, which is a bulk modulus of 130 GPa. Each 1% of volume changes a by 0.33%, b by 0.33% and c by 0.34%, and the angles too.", "The integral of the spin density's size, which is 0.37 μB per atom, changes by −1.46% when squeezed and by +1.50% when stretched, so d ln m/d ln V is 0.74. The net moment doesn't change.", "The remaining notes are on the crystal's structure and ground state.", "The crystal's structure is within 0.1 Å of space group I4mm.", "The crystal's relaxation began in space group I4mm with 7 atoms in the primitive cell, and didn't keep that symmetry.", "The crystal lies 54 meV per atom above another structure of this formula, one built by analogy with a form of BaLaGaO₄, in space group P2_12_12_1.", "The magnetic order is undecided, since the lowest states are too close to rank with confidence.", "The crystal comes out as a metal with its U, which suits insulators: a U favours moments, and an order of charges or orbitals that would open a gap can be missed."]}, "run_times": {"this_property": ["r²SCAN+U relaxation in a fixed cell, 9 runs (7 atoms, 945 k-points, spin-polarised): from 32 s (3 steps) to 2.9 min (5 steps) on 16 vCPUs, summing to 14 min."]}}